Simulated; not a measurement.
{"formula": "Sb4O4(SO4)(OH)2", "space_group": "Pca2_1", "property": "spin–orbit splittings at the band edges", "method": {"name": "r²SCAN with spin–orbit coupling", "program": "dft", "known_error": "In our tests on 11 semiconductors with no atom heavier than tellurium, r²SCAN's split-off energies were typically 5% under the measured ones (in Carrier and Wei, arXiv:cond-mat/0403409), while its gaps are usually too narrow, and its spin splittings have had only one test against measurement (Sakano et al., arXiv:1205.3005)."}, "notes": ["The bands, and so the gap, were made self-consistent with spin–orbit coupling, with no atom moved.", "Coordinates of k are in the reciprocal axes of the conventional cell.", "The remaining notes are on the crystal's structure and ground state.", "The gap in r²SCAN is typically 20 to 30% too narrow, by our tests."], "structure": {"cell": {"a": 5.803, "b": 11.307, "c": 15.024}, "sites": [["Sb", "4a", 0.021, 0.1382, 0], ["Sb", "4a", 0.0527, 0.3586, 0.484], ["Sb", "4a", 0.1034, 0.4123, 0.1587], ["Sb", "4a", 0.1543, 0.0928, 0.3188], ["O", "4a", 0.0383, 0.2916, 0.7703], ["O", "4a", 0.0719, 0.0104, 0.8844], ["O", "4a", 0.1162, 0.4904, 0.5861], ["O", "4a", 0.1542, 0.8879, 0.2201], ["O", "4a", 0.1479, 0.7516, 0.8177], ["O", "4a", 0.1848, 0.294, 0.0669], ["O", "4a", 0.2043, 0.1922, 0.428], ["O", "4a", 0.2235, 0.0369, 0.0714], ["O", "4a", 0.2266, 0.698, 0.6636], ["O", "4a", 0.2198, 0.4475, 0.9134], ["H", "4a", 0.1413, 0.3976, 0.8703], ["H", "4a", 0.1385, 0.9846, 0.111], ["S", "4a", 0.1817, 0.7623, 0.2441]], "relaxed_in": "r²SCAN", "starting_structure": "a measured one from the Crystallography Open Database"}, "values": {"r²SCAN_gap_without_the_coupling_eV": 3.92, "r²SCAN_gap_with_the_coupling_eV": 3.88, "valence_top_at": "Γ", "conduction_bottom_at": "near k = (0, 0.04, 0)", "valence_spin_splitting_meV": 0, "valence_spin_splitting_coefficient_α_eV_Å": "under 0.05", "conduction_spin_splitting_meV": 7, "conduction_spin_splitting_coefficient_α_eV_Å": 0.15}, "ground_state": {"method": "r²SCAN", "program": "dft", "energy_above_hull_meV_per_atom": 0, "magnetic_order": "none"}, "notes_on_the_results": {"notes": ["Without the coupling, neither edge is a threefold level that lies clear of the other bands, so no split-off energy is given.", "Spins at the valence edge: the band's two branches lie within 1 meV of each other. Near Γ they have no splitting that is linear in k, or one with a coefficient under 0.05 eV Å. The fit gives about 0.010, which is too small to be resolved here.", "Spins at the conduction edge: the band's two branches lie 7.0 meV apart. The edge lies 0.023 Å⁻¹ from Γ, where time reversal makes them meet, and 1.5 meV lower than the band there. Near Γ they part by 2αk, with a linear coefficient α of 0.15 eV Å along [0 1 0] and next to nothing across it. The spins keep mostly to one axis, along [1 0 0]. Their component along it makes up 98% of their squared length, with each direction of k weighted by its splitting squared. Rashba's pattern makes up 64% of the spins' squared length, with the same weights."]}, "run_times": {"this_property": ["r²SCAN+SOC single point with band energies (68 atoms, 8 k-points, with a search for the band edges over many further k-points): 9.8 min on 16 vCPUs (AMD EPYC)."]}}